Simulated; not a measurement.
{"formula": "Li2TiO3", "space_group": "C2/c", "property": "surface energy and band edges", "of": {"face": "(0 0 1)", "termination": "half a plane of Li, with 3 O at 1.29 Å beneath it as cut"}, "method": {"name": "r²SCAN on a slab, with HSE06 for the band edges that are marked so", "program": "dft", "known_error": "In our tests on ten faces, ionisation energies were on average 0.4 eV off in HSE06 and 0.8 in r²SCAN, and up to 1.1 and 1.7 too low (MgO), and seven faces' affinities 0.3 and 0.4 eV off on average, and up to 0.9 and 1.2; the surface energy is untested."}, "notes": ["The cut leaves half of one plane on each side, and a face that ends in a whole plane can have very different values.", "The cut breaks 40.7 Li–O (2.03 to 2.20 Å) bonds per nm², for the two new faces together.", "The slab is bare and stoichiometric. A learned potential (PET-OMat) chose its cut and starting positions, from which r²SCAN relaxed it, with its middle held. A reconstruction may have been missed.", "The remaining notes are on the crystal's structure and ground state.", "In a wide-gap oxide of Ti, V, Nb, Ta, Mo or W, the gap in r²SCAN is typically 0 to 15% below the measured edge of absorption, by our tests."], "structure": {"cell": {"a": 5.047, "b": 8.761, "c": 9.694, "beta": 100.23}, "sites": [["Li", "4c", 0.25, 0.25, 0], ["Li", "4e", 0, 0.5842, 0.25], ["Li", "8f", 0.2396, 0.4203, 0.4995], ["Ti", "4e", 0, 0.2494, 0.25], ["Ti", "4e", 0, 0.9172, 0.25], ["O", "8f", 0.1057, 0.0842, 0.1365], ["O", "8f", 0.1389, 0.406, 0.1341], ["O", "8f", 0.1401, 0.2371, 0.6364]], "relaxed_in": "r²SCAN", "starting_structure": "a measured one from the Crystallography Open Database", "slab": {"atoms": 144, "thickness_A": 28.6, "surface_cell": {"a": 5.06, "b": 8.75, "gamma": 89.9}}}, "values": {"surface_energy_J_per_m2": 1.04, "ionisation_energy_eV": 4.3, "electron_affinity_eV": 0.74, "ionisation_energy_hse06_eV": 5.03, "electron_affinity_hse06_eV": 0.27, "gap_at_face_eV": 3.56, "tensile_surface_stress_averaged_over_directions_N_per_m": -1.5, "outer_atoms_move_out_from_slab_middle_A": {"Li": -0.43}}, "ground_state": {"method": "r²SCAN", "program": "dft", "energy_above_hull_meV_per_atom": 0, "magnetic_order": "none"}, "notes_on_the_results": {"notes": ["Another cut of this face gives 1.05 J/m²."]}, "run_times": {"this_property": ["The learned potential PET-OMat, first guess at the structure, which DFT may not use (24 atoms): 12 s on 4 vCPUs (AMD EPYC).", "The learned potential PET-OMat, screening and relaxations of candidate slabs, 4 runs: from 2.1 min (at most 128 atoms, 1 face) to 10 min (at most 128 atoms, 16 faces) on 16 vCPUs (AMD EPYC), summing to 21 min.", "r²SCAN relaxation in a fixed cell, 8 runs (cell with vacuum): from 37 s (96 atoms, 8 k-points, 7 steps) to 90 s (192 atoms, 4 k-points, 6 steps) on 16 vCPUs (AMD EPYC), summing to 7.4 min.", "r²SCAN single point, 13 runs: from 10 s (48 atoms, 36 k-points) to 70 s (144 atoms, 12 k-points, cell with vacuum) on 16 vCPUs (AMD EPYC), summing to 8.2 min.", "r²SCAN single point, 2 runs (24 atoms, 72 k-points): 16 to 17 s each on 4 vCPUs.", "r²SCAN single point with band energies, 4 runs (cell with vacuum): from 1.9 min (144 atoms, 12 k-points, bands at 29 k-points) to 2.4 min (192 atoms, 6 k-points, bands at 17 k-points) on 16 vCPUs (AMD EPYC), summing to 8.6 min.", "r²SCAN single point with band energies, 2 runs (24 atoms, bands at 1 k-point): 9 s (30 k-points) and 10 s (32 k-points) on 4 vCPUs (AMD EPYC).", "HSE06 single point with band energies (24 atoms, 30 k-points, bands at 5 k-points): 16 s on 16 vCPUs (AMD EPYC).", "HSE06 single point, 4 runs (cell with vacuum): from 1.7 min (120 atoms, 2 k-points) to 3.0 min (120 atoms, 4 k-points) on 16 vCPUs (AMD EPYC), summing to 8.6 min.", "Together these used 14 vCPU-hours.", "These runs were for 4 cuts of its faces together."]}}